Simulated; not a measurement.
{"formula": "MnP2O6", "space_group": "C2/c", "property": "magnetic ground state among collinear orders", "method": {"name": "r²SCAN+U (U = 1.7 eV on Mn)", "program": "dft", "known_error": "On oxides and halides with a U in our tests, it told rightly whether a magnet has a net moment or is an antiferromagnet in 158 of 184, missed measured ordered moments by 0.3 μB on average, and gave an order to 10 of 11 that really have none. Its competing phases and elements may have used one too. Put on one zero, their energies agreed within 0.13 meV per atom in nine of ten, but about one magnetic run in fifty ended in another state."}, "notes": ["The moments are spins alone, and a site's is that within a sphere whose radius is about 0.4 of its atom's shortest bond.", "A crystal with this formula and space group has been made, but this one began from another, predicted structure, and needn't have the same arrangement of atoms.", "In our tests on oxides of divalent Mn or Ni, the gap in r²SCAN with a U was mostly too narrow, by up to 1.8 eV."], "caution": "Some of these results are doubtful; see the notes after them.", "structure": {"cell": {"a": 10.005, "b": 9.15, "c": 4.985, "beta": 106.95}, "sites": [["Mn", "4e", 0, 0.122, 0.25], ["P", "8f", 0.2146, 0.4128, 0.2371], ["O", "8f", 0.1293, 0.0707, 0.6691], ["O", "8f", 0.1508, 0.4964, 0.4551], ["O", "8f", 0.1531, 0.2643, 0.1956]], "relaxed_in": "r²SCAN+U (U = 1.7 eV on Mn)", "starting_structure": "a calculated one from the Alexandria database"}, "values": {"magnetic_order": "antiferromagnetic", "kind_of_order_is_decided_in_this_method": true, "net_moment_μB_per_formula_unit": 0.0, "site_moments_μB": {"Mn": [4.21, -4.21]}, "list_of_orders": [{"order": "the ground state's order (spins opposed in none of the Mn–Mn pairs at 3.35 Å and all at 5.43 Å)", "energy_meV_per_magnetic_atom": -2.4}, {"order": "spins opposed in half of the Mn–Mn pairs at 3.35 Å and half at 5.43 Å", "energy_meV_per_magnetic_atom": -1.4}, {"order": "spins opposed in none of the Mn–Mn pairs at 3.35 Å and half at 5.43 Å", "energy_meV_per_magnetic_atom": -1.2}, {"order": "spins opposed in half of the Mn–Mn pairs at 3.35 Å and all at 5.43 Å", "energy_meV_per_magnetic_atom": -1.1}, {"order": "spins opposed in all of the Mn–Mn pairs at 3.35 Å and none at 5.43 Å", "energy_meV_per_magnetic_atom": -0.4}, {"order": "parallel spins", "energy_meV_per_magnetic_atom": 0}]}, "ground_state": {"method": "r²SCAN+U", "program": "dft", "energy_above_hull_meV_per_atom": 0}, "notes_on_the_results": {"notes": ["By their coarse meshes of k-points, the list's energies can be several meV off.", "Spins are parallel out to 4.98 Å, and opposed in all of the Mn–Mn pairs at 5.43 Å and in all at 6.63 Å. The spins form alternating (100) layers, 4.8 Å apart.", "This is the lowest state found from ten collinear starts. The list's distances and energies, per Mn, are from rougher runs with fewer k-points, on the structure relaxed from parallel spins. With the full k-points, and relaxed only where that promised a gain, this state lies 2.4 meV per Mn below parallel spins. Relaxing this order promised next to no gain, so its structure is the one to which the parallel start relaxed. The list leaves out further states, from −0.3 up."]}}